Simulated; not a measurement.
{"formula": "CaMnSb2", "space_group": "P4/nmm", "property": "shifts of the vibrations at Γ with pressure", "method": {"name": "harmonic modes at Γ, from force constants by displacements in r²SCAN+rVV10, in cells with 2% less and more volume, with the shape and atoms relaxed, in the same magnetic order", "program": "The DFT code, with our own scripts for the modes and their slopes", "known_error": "In our only test on a metal, Sb, the slope was nearly twice the measured one, while in 14 insulators without moments, half of 62 measured slopes, all under 10 cm⁻¹ per GPa, were met within 0.4."}, "notes": ["A Grüneisen parameter is −d ln ν/d ln V, and a slope is that times the frequency over the bulk modulus, both at zero pressure and 0 K.", "A line whose frequency is imaginary or zero is given no shift.", "In our tests, two codes' Grüneisen parameters differed by up to 0.15 for lines above 170 cm⁻¹, and mostly by up to 0.4 for those from 90 to 150, and none under 90 was compared. For a line near 90 cm⁻¹ that pressure softens fast, they were −5.9 and −4.4.", "A negative frequency is an imaginary one.", "The k-points can move a metal's low modes far: in our tests a denser mesh raised one by half in one metal, and made a large imaginary one real in another.", "The values leave out spin–orbit coupling.", "The remaining notes are on the crystal's structure and ground state.", "r²SCAN+rVV10 can give a metal moments that are too large, or that the real one lacks, and can choose the wrong order."], "caution": "Some of these results are doubtful; see the notes after them.", "values": {"highest_mode_slope_cm-1_per_GPa": null, "highest_mode_gruneisen_parameter": null, "least_gruneisen_parameter_of_modes_from_50_cm-1": null, "modes": [{"frequency_cm-1": -125, "symmetry": "Eg", "allowed_in": "Raman", "gruneisen_parameter": null, "slope_cm-1_per_GPa": null, "kinetic_energy_and_motion": "Sb 99%"}, {"frequency_cm-1": 53, "symmetry": "Eu", "allowed_in": "infrared", "gruneisen_parameter": null, "slope_cm-1_per_GPa": null, "kinetic_energy_and_motion": "Sb 85%"}, {"frequency_cm-1": 72, "symmetry": "A2u", "allowed_in": "infrared", "gruneisen_parameter": null, "slope_cm-1_per_GPa": null, "kinetic_energy_and_motion": "Sb 80%"}, {"frequency_cm-1": 72, "symmetry": "B1g", "allowed_in": "Raman", "gruneisen_parameter": null, "slope_cm-1_per_GPa": null, "kinetic_energy_and_motion": "Sb 100%"}, {"frequency_cm-1": 77, "symmetry": "Eg", "allowed_in": "Raman", "gruneisen_parameter": null, "slope_cm-1_per_GPa": null, "kinetic_energy_and_motion": "Sb 70%, Mn 16%"}, {"frequency_cm-1": 124, "symmetry": "A1g", "allowed_in": "Raman", "gruneisen_parameter": null, "slope_cm-1_per_GPa": null, "kinetic_energy_and_motion": "Sb 99%"}, {"frequency_cm-1": 138, "symmetry": "Eu", "allowed_in": "infrared", "gruneisen_parameter": null, "slope_cm-1_per_GPa": null, "kinetic_energy_and_motion": "Ca 84%"}, {"frequency_cm-1": 140, "symmetry": "Eg", "allowed_in": "Raman", "gruneisen_parameter": null, "slope_cm-1_per_GPa": null, "kinetic_energy_and_motion": "Ca 80%"}, {"frequency_cm-1": 166, "symmetry": "B1g", "allowed_in": "Raman", "gruneisen_parameter": null, "slope_cm-1_per_GPa": null, "kinetic_energy_and_motion": "Mn 100%; stretches Mn–Sb"}, {"frequency_cm-1": 183, "symmetry": "A2u", "allowed_in": "infrared", "gruneisen_parameter": null, "slope_cm-1_per_GPa": null, "kinetic_energy_and_motion": "Ca 74%, Sb 22%"}, {"frequency_cm-1": 184, "symmetry": "Eu", "allowed_in": "infrared", "gruneisen_parameter": null, "slope_cm-1_per_GPa": null, "kinetic_energy_and_motion": "Mn 59%, Sb 37%; stretches Mn–Sb"}, {"frequency_cm-1": 191, "symmetry": "A1g", "allowed_in": "Raman", "gruneisen_parameter": null, "slope_cm-1_per_GPa": null, "kinetic_energy_and_motion": "Ca 99%"}, {"frequency_cm-1": 192, "symmetry": "Eg", "allowed_in": "Raman", "gruneisen_parameter": null, "slope_cm-1_per_GPa": null, "kinetic_energy_and_motion": "Mn 71%, Sb 25%; stretches Mn–Sb"}, {"frequency_cm-1": 219, "symmetry": "A2u", "allowed_in": "infrared", "gruneisen_parameter": null, "slope_cm-1_per_GPa": null, "kinetic_energy_and_motion": "Mn 66%, Sb 26%; stretches Mn–Sb"}], "bulk_modulus_GPa": 43, "percent_change_of_axes_for_1_percent_of_volume": {"a": 0.24, "c": 0.53}}, "structure": {"origin_choice": 2, "cell": {"a": 4.317, "c": 10.989}, "sites": [["Ca", "2c", 0.25, 0.25, 0.2741], ["Mn", "2a", 0.75, 0.25, 0], ["Sb", "2b", 0.75, 0.25, 0.5], ["Sb", "2c", 0.25, 0.25, 0.8457]], "relaxed_in": "r²SCAN+rVV10", "starting_structure": "a calculated one from the Materials Project"}, "ground_state": {"method": "r²SCAN+rVV10", "program": "dft", "energy_above_hull_meV_per_atom": 0, "magnetic_order": "antiferromagnetic"}, "notes_on_the_results": {"notes": ["In frozen waves, with the same functional and other k-points, the mode nearest to the one at 125i cm⁻¹ lies at 73i, so that frequency is doubtful.", "If it's really a metal, free electrons largely hide the infrared lines.", "An imaginary frequency means that in r²SCAN+rVV10 the crystal would distort along that vibration. Moving the atoms along the vibration at 125i cm⁻¹ would lower the space group to C2/m or P2_1/m, or further, depending on how its components are combined.", "No shift counts as a value, since the structure is unstable as calculated.", "Its harmonic spectrum, by frozen waves, has a mode of 73i cm⁻¹ at Z, so the crystal may distort at 0 K, and all of this is for the undistorted structure. r²SCAN can invent an imaginary mode in a magnetic metal: in our test it gave a stable ferromagnet (hcp Co) a large one, in two programs."]}, "run_times": {"this_property": ["r²SCAN+rVV10 relaxation in a fixed cell, 5 runs (8 atoms, 432 k-points, spin-polarised): from 26 s (2 steps) to 39 s (3 steps) on 16 vCPUs (AMD EPYC), summing to 2.6 min.", "r²SCAN+rVV10 finite-difference Γ-point phonons with their ground state, 3 runs (8 atoms, 432 k-points, spin-polarised): 8.7 to 10 min each on 16 vCPUs (AMD EPYC), summing to 28 min.", "Together these used 8.2 vCPU-hours."]}}